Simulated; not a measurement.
{"formula": "Y2O3", "space_group": "Ia-3", "property": "point defect", "of": {"defect": "P on Y's site", "site": ["Y", "24d", 0.2826, 0, 0.25]}, "method": {"name": "DD-RSH-CAM supercell at one k-point, with the atoms relaxed from where r²SCAN left them after a search in PBEsol, and corrected for its size, with r²SCAN's changes of energy in a larger supercell of 160 atoms", "program": "VASP 6.6.1, with our DFT code for the band gap and the permittivities, and pydefect 0.10.1 for the correction", "known_error": "This sort of defect wasn't checked systematically, but donors' levels deeper than 0.1 eV were 0.4 eV from measured ones on average, and anion vacancies' 0.2 eV; those tests had no larger supercell and no relaxation in the hybrid. This method failed a later check on impurities of many sorts, though it would have passed without the cases in Ge. It missed 6 of 24 measured levels, and we allowed at most a fifth. With each missed one put at a band edge, it was off by 19% of the gap on average, and a guess of mid-gap by 28%. That leaves out 82 more, which it hadn't settled or hadn't been run for. Of the 17 in hosts other than Ge it missed 3, and was off by 14%, against that guess's 25%."}, "notes": ["VASP then relaxed the perfect cell and three of the defect's structures in DD-RSH-CAM, on the same lattice. The perfect cell's atoms moved by up to 0.02 Å, which gained 0.07 eV, and the defect's structures were given the same moves beforehand. The valence-band top is the perfect cell's highest level, moved by r²SCAN's step from its k-point to the true top, and the gap of 7.1 eV is DD-RSH-CAM's by our DFT code. DD-RSH-CAM's share of exact exchange falls from 100% at short range to 27% at long range, which is the inverse of the crystal's electronic permittivity, and is half way between at 0.3 Å.", "Only the nearest neighbours are listed, so longer bonds may be left out. An element's sites are numbered in the order in which the structure lists them.", "In our tests on nine oxides of Zn, Cd or main-group metals, DD-RSH-CAM's gap was always wider than the measured one, by 0.7 eV on average. So this gap may be too wide, and levels may lie nearer one edge or both than is given.", "The remaining notes are on the crystal's structure and ground state.", "The gap in r²SCAN is typically 20 to 30% too narrow, by our tests."], "caution": "Some of these results are doubtful; see the notes after them.", "structure": {"cell": {"a": 10.61}, "sites": [["Y", "8a", 0, 0, 0], ["Y", "24d", 0.2826, 0, 0.25], ["O", "48e", 0.0983, 0.1408, 0.6299]], "relaxed_in": "r²SCAN", "starting_structure": "a measured one from the Crystallography Open Database"}, "values": {"host_band_gap_eV": 7.06, "stable_charges": [2, 0], "further_charges_may_be_stable": true, "transition_levels": [{"charges": "+2/0", "above_valence_band_eV": 4.95, "below_conduction_band_eV": 2.1}]}, "ground_state": {"method": "r²SCAN", "program": "our DFT code", "energy_above_hull_meV_per_atom": 0, "magnetic_order": "none"}, "notes_on_the_results": {"notes": ["Charges from +2 to 0 were calculated, in a supercell of 80 atoms whose images lie 10.6 Å apart. There, at one mean-value k-point, away from Γ, VASP relaxed 25 defect structures with PBEsol, and then, with r²SCAN, the best at each charge that the defect held. A relaxation stops, often at its first step in the second functional, once it is predicted to gain under 4 meV more in the first or 8 meV in the second, and that gain is counted. One that runs out of steps may have up to 50 meV left. The size correction (after Kumagai and Oba) uses a static permittivity of 12.8. Each of two sites of Y had its own search through the charges. The numbers here are for the site Y2, on which the defect costs least in r²SCAN, to within 0.05 eV, at a charge of 0.", "With r²SCAN, VASP also relaxed the states that are stable or nearly so in a larger supercell, of 160 atoms whose images lie 15.0 Å apart, and corrected them likewise. That changed their energies by −0.01 eV at +2, +0.05 eV at +1 and +0.03 eV at 0. DD-RSH-CAM wasn't run in that cell, and its energies at those charges are given the same changes.", "As the Fermi level rises through the gap, the defect's charge goes from +2 to 0. (+2/0) lies 4.95 eV above the valence-band top and 2.10 eV below the conduction-band bottom. It takes more than one electron at once (negative U), and there the charge +1 lies 0.96 eV higher. No negative state was found to be stable in the gap.", "Counting from the valence-band top, the study from r²SCAN's energies, in HSE06's gap of 5.7 eV, has (+2/0) at 3.71 eV. That puts (+2/0) 1.94 eV below HSE06's conduction-band bottom.", "At a charge of +2, it has 4 O at 1.53 to 1.56 Å, where Y had 6 O at 2.26 to 2.31 Å (of which 2 O are now 3.04 Å away), and lies 0.4 Å off the site, and 2 O atoms have moved 0.9 Å towards the defect's site. At a charge of 0, it has 3 O at 1.63 Å, where Y had 6 O at 2.26 to 2.31 Å (of which 3 O are now 2.98 to 3.33 Å away), and lies 0.5 Å off the site, and 2 O atoms have moved 0.6 to 0.7 Å off their sites.", "The defect's own relaxation in DD-RSH-CAM gained 0.20 eV at +2, 0.17 eV at +1 and 0.20 eV at 0.", "No run was made at a negative charge, since the search stops where PBEsol shows no level of the defect's own for more electrons, so such a state isn't ruled out.", "The levels on the other site are only for information, and are from r²SCAN's energies in the first supercell, counted from HSE06's valence-band top. On Y1 it costs 1.70 eV more in mid-gap, and has (+2/0) at 2.81 eV.", "The functionals r²SCAN, HSE06 and DD-RSH-CAM agree that this defect can turn positive (a donor level), and that it is stable at a charge of +2 and 0. A level counts here however deep it is, and needn't dope the crystal. Further charges may be stable in each. The one level that can be compared is (+2/0): r²SCAN, HSE06 and DD-RSH-CAM put it 66%, 67% and 70% of the way up their gaps, and differ by 4% of the gap. These results aren't independent: each hybrid starts from r²SCAN's structures and spins and tries no other charge, and r²SCAN takes HSE06's band edges.", "Across a series of dopants on Y's site in this crystal, r²SCAN, HSE06 and DD-RSH-CAM mostly agree on the trend of the levels that all three give as values. Among 10 dopants, 11 pairs of those levels have the same charges and lie at least 5% of the gap apart in some functional, and all three put 9 of these pairs in the same order. That leaves out any level that one of them doesn't settle, on which they may agree less. On whether a dopant can turn positive, negative, both or neither anywhere in the gap, they agree for 6 of the 8 whose stable charges all three give.", "The remaining notes are on the crystal's structure and ground state.", "Only estimates put some other structures of this formula higher, so one may still be lower. They rest partly on a stored DFT result in ABINIT's r²SCAN, shifted by a fit to the scale of our DFT code's r²SCAN, and partly on structures that a learned potential relaxed, and DFT didn't."]}, "run_times": {"this_property": ["Our DFT code, r²SCAN DFPT permittivity and Born charges with their ground state (40 atoms, 3×3×3 k-mesh, further k-points of its own for the field's response): 73 s on 4 vCPUs (AMD EPYC 9R45).", "Our DFT code, RPA@r²SCAN dielectric matrix at one q-point with its ground state (40 atoms, 1 k-point, 2,492 empty bands, 100 eV screening cutoff): 53 s on 16 vCPUs (AMD EPYC).", "Our DFT code, DD-RSH-CAM single point (40 atoms, 2×2×2 k-mesh): 71 s on 16 vCPUs (AMD EPYC).", "Our DFT code, DD-RSH-CAM's screened stand-in single point with band energies (40 atoms, 2×2×2 k-mesh, bands at 2 k-points): 2.0 min on 16 vCPUs (AMD EPYC).", "Our DFT code, r²SCAN single point (40 atoms, 3×3×3 k-mesh): 11 s on 4 vCPUs (Intel Xeon 6975P-C).", "Our DFT code, HSE06 single point with band energies (40 atoms, 2×2×2 k-mesh, bands at 2 k-points): 1.7 min on 16 vCPUs (AMD EPYC).", "Our DFT code, r²SCAN single point with band energies (40 atoms, 32 k-points, bands at 4 k-points): 79 s on 4 vCPUs (AMD EPYC 7R43).", "Our DFT code, r²SCAN DFPT Γ-point phonons, permittivity and Born charges with their ground state (40 atoms, 3×3×3 k-mesh, further k-points of its own for the field's response): 6 s on one H100 GPU.", "pydefect, finite-size charge corrections, 21 runs: 2 to 4 s each on 4 vCPUs, summing to 48 s.", "Its runs, timed or not, include those on the perfect crystal, and the semilocal search for the defect's structures."]}}